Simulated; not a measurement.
{"conductor": "Ru (hcp)", "boundary": "(11-22)[1-100] symmetric tilt boundary", "disorientation_deg": 65, "guest": "Ta", "series": ["The resistance that guests add to the (11-22)[1-100] symmetric tilt boundary of Ru (hcp)", "The resistance that Ta adds to conductors' grain boundaries"], "method": "Landauer transmission at zero bias between two semi-infinite perfect crystals, from plane-wave PAW DFT in our DFT code, in r²SCAN, PBEsol and LAK (the meta-GGA of Lebeda, Aschebrock and Kümmel), all on one structure. The junction's potential comes from a slab of 86 atoms, with about 15 Å or more of each crystal, k-points that span 38 Å or more, a Gaussian smearing of 0.1 eV and no search for lower electronic states. Each crystal's potential comes from a bulk run of its own. The plane waves fade out smoothly around 450 eV in r²SCAN, 360 eV in PBEsol and 570 eV in LAK. The conductance per area, G, is averaged over the electrons' energies at 300 K, with the atoms at rest, and is summed over 898 inequivalent k-points in r²SCAN, which the program refined. With G₁ and G₂ the perfect crystals' ballistic conductances, the specific resistance is 1/G − (1/G₁ + 1/G₂)/2, a formula that takes the arriving electrons' directions to be randomised. 1 fΩ m² is 10⁻¹⁵ Ω m². Those sizes and methods are of the cell with 4.23 guests per nm². The clean boundary has the same cutoffs, in its own repeat.", "structure_found_by": "The clean boundary is flat, ordered and at 0 K. 2,347 trials on interatomic potentials, ranked by the learned potential PET-MAD, proposed its forms. r²SCAN relaxed the best in a periodic bicrystal, whose boundaries are about 13 Å apart, and this is the lowest that ended soundly, or the simplest that ties with it. It was then set between two perfect crystals at r²SCAN's lattice, which were held at the offset of that bicrystal's grains, and r²SCAN relaxed the 20 Å between them again, in a slab with about 7 Å or more of each. At 1.06 guests per nm², a learned potential proposed the guest's sites, r²SCAN relaxed 4 of them, and the lowest sound one was taken. Each denser cell starts from that site in a smaller repeat, with no new search, so it needn't be the lowest form at its coverage, and whether it would form wasn't calculated. Every cell was relaxed as a bicrystal with guests at one of its two boundaries, whose grains could part and slide, and then between perfect crystals as the clean one was. The guests are an ordered array, and not a random one. The dilute guest had no moment over 0.1 μB, so no cell has spin.", "tests": "On 15 ordered grain boundaries in 11 conductors, 25 Å of each crystal in the slab changed the resistance by at most 0.5%. Relaxing a region about 10 Å thicker around each of those boundaries changed its resistance by at most 2%. As a second code, SIESTA with TBtrans repeated 200 of our smaller ordered boundaries in PBEsol, on the same structures and by the same formula. Of those, 95 had a guest, and 183 were drawn at random. It gave no result on 2 more. Our DFT code's whole resistance differed from SIESTA's by a median 1.3%, and by at most 20%. In seven null tests, in which the guest was the host's own atom in a shaken supercell, the resistance came within 1.5% of the clean boundary's, and our margin for a real change is twice that. Without the refined run, what the guests add in the main method moved by a median 0.2% of the clean boundary's resistance, and by at most 3%, in 51 cells of 19 cases. A null test at copper's coherent twin was then 3.6% off, so without that run the margin is 7% at a boundary that reflects under a tenth.", "lab_check": "We found no usable measurement of what a known amount of an impurity adds to a boundary's resistance. On elemental metals' clean boundaries this method missed its lab check, as in earlier studies, since real polycrystals resisted up to several times as much.", "the_dilute_site": {"about": "In r²SCAN, PBEsol and RPBE, on r²SCAN's structures, scaled to each method's lattice, at a fixed length and at 0 K. A negative energy favours the boundary over the guest's lowest site in the bulk. In 20 tests, twice the area moved such an energy by about 0.04 eV on average (3 to 6% of the mean size), and by 0.2 eV at most. The lab check above isn't of these energies.", "sort": "in place of Ru", "distance_from_the_boundary's_plane_A": 0.0, "segregation_energy_eV": {"r²SCAN": -0.34, "PBEsol": -0.37, "RPBE": -0.33}}, "by_coverage": [{"guests_per_nm2": 1.06, "guests'_spacing_along_their_rows_and_between_those_A": [10.1, 9.3], "doubts": ["Some of these results are doubtful; see the notes after them."], "results": {"r²SCAN": {"specific_resistance_fOhm_m2": 0.453, "conductance_per_fOhm_m2": 0.9544, "perfect_crystal's_ballistic_conductance_per_fOhm_m2": 1.68, "percent_of_channels_reflected": 43.2, "program's_estimate_of_the_k_sum's_error_in_the_conductance_percent": 0.9}, "PBEsol": {"specific_resistance_fOhm_m2": 0.453, "conductance_per_fOhm_m2": 0.9518, "perfect_crystal's_ballistic_conductance_per_fOhm_m2": 1.67, "percent_of_channels_reflected": 43.1, "program's_estimate_of_the_k_sum's_error_in_the_conductance_percent": 0.9}, "LAK": {"specific_resistance_fOhm_m2": 0.458, "conductance_per_fOhm_m2": 0.9513, "perfect_crystal's_ballistic_conductance_per_fOhm_m2": 1.69, "percent_of_channels_reflected": 43.6, "program's_estimate_of_the_k_sum's_error_in_the_conductance_percent": 0.9}}, "clean_boundary's_specific_resistance_fOhm_m2": {"r²SCAN": 0.392, "PBEsol": 0.393, "LAK": 0.394}, "added_resistance_fOhm_m2": {"r²SCAN": 0.061, "PBEsol": 0.059, "LAK": 0.064}, "added_as_percent_of_the_clean": {"r²SCAN": 16, "PBEsol": 15, "LAK": 16}, "agreement": "All 3 methods with a value have it raise the resistance, by 15% to 16%.", "in_r²SCAN": {"guest's_neighbours_within_1.25_times_its_shortest_bonds_A": {"Ru": [2.67, 2.72, 2.72, 2.73, 2.73, 2.74, 2.74, 2.75, 2.75, 2.75, 2.8, 2.8]}, "widening_over_the_clean_boundary_A": 0.02, "grains'_slide_from_the_start_A": 0.0, "largest_change_in_a_distance_under_3.5_A_from_the_start_A": 0.01, "guest's_Bader_charge_e": 1.41}, "notes_on_the_results": {"doubts": ["In r²SCAN and PBEsol and LAK this cell or the clean one lacks the second, refined self-consistent run, so their difference is less sure."]}}, {"guests_per_nm2": 4.23, "guests'_spacing_along_their_rows_and_between_those_A": [4.7, 5.0], "doubts": ["Some of these results are doubtful; see the notes after them."], "results": {"r²SCAN": {"specific_resistance_fOhm_m2": 0.563, "conductance_per_fOhm_m2": 0.8634, "perfect_crystal's_ballistic_conductance_per_fOhm_m2": 1.68, "percent_of_channels_reflected": 48.6, "program's_estimate_of_the_k_sum's_error_in_the_conductance_percent": 0.7}, "PBEsol": {"specific_resistance_fOhm_m2": 0.558, "conductance_per_fOhm_m2": 0.865, "perfect_crystal's_ballistic_conductance_per_fOhm_m2": 1.67, "percent_of_channels_reflected": 48.2, "program's_estimate_of_the_k_sum's_error_in_the_conductance_percent": 0.8}, "LAK": {"specific_resistance_fOhm_m2": 0.577, "conductance_per_fOhm_m2": 0.8544, "perfect_crystal's_ballistic_conductance_per_fOhm_m2": 1.69, "percent_of_channels_reflected": 49.3, "program's_estimate_of_the_k_sum's_error_in_the_conductance_percent": 0.7}}, "clean_boundary's_specific_resistance_fOhm_m2": {"r²SCAN": 0.392, "PBEsol": 0.393, "LAK": 0.394}, "added_resistance_fOhm_m2": {"r²SCAN": 0.171, "PBEsol": 0.164, "LAK": 0.183}, "added_as_percent_of_the_clean": {"r²SCAN": 44, "PBEsol": 42, "LAK": 47}, "agreement": "All 3 methods with a value have it raise the resistance, by 42% to 47%.", "in_r²SCAN": {"guest's_neighbours_within_1.25_times_its_shortest_bonds_A": {"Ru": [2.62, 2.69, 2.72, 2.72, 2.73, 2.73, 2.74, 2.74, 2.78, 2.78, 2.79, 2.79]}, "widening_over_the_clean_boundary_A": 0.08, "grains'_slide_from_the_start_A": 0.01, "largest_change_in_a_distance_under_3.5_A_from_the_start_A": 0.06, "guest's_Bader_charge_e": 1.4}, "notes_on_the_results": {"doubts": ["In r²SCAN and PBEsol and LAK this cell or the clean one lacks the second, refined self-consistent run, so their difference is less sure."]}}], "the_boundary": {"about": "In r²SCAN, for the clean boundary in the periodic bicrystal. A bond joins atoms within 3.24 Å. An atom is disturbed if its neighbours lie, as a root mean square, over a tenth of the shortest bond from their places in either grain.", "lattice_constants_A": [2.704, 2.704, 4.262], "energy_J_m2": 0.768, "excess_volume_A3_per_A2": 0.13, "repeat's_area_A2": 23.6, "the_boundary's_plane_is": "a mirror", "disturbed_atoms_per_nm2": 25.4, "net_bonds_missing_per_nm2": 8.5, "shortest_distances_A": {"bicrystal": {"Ru–Ru": 2.5}, "bulk": {"Ru–Ru": 2.64}}}, "structure_at_4.23_guests_per_nm2": {"guest's_place_among_the_atoms_between_counted_from_0": 17, "repeat_in_the_plane_A": [[4.6836, 0.0, 0.0], [0.0, 5.0477, 0.0]], "lower_crystal": {"fills_the_heights_below_A": 2.92, "vectors_A": [[4.6836, 0.0, 0.0], [0.0, 5.0477, 0.0], [-2.3418, 0.7243, 1.1417]], "atoms_A": [["Ru", 3.903, 3.424, 5.775], ["Ru", 5.465, 1.624, 6.916]]}, "atoms_between_A": [["Ru", 3.124, 4.503, 3.489], ["Ru", 3.902, 1.977, 3.488], ["Ru", 0.779, 0.183, 4.637], ["Ru", 1.562, 2.71, 4.635], ["Ru", 3.124, 0.907, 5.77], ["Ru", 3.903, 3.429, 5.777], ["Ru", 1.562, 4.148, 6.912], ["Ru", 0.779, 1.626, 6.914], ["Ru", 3.905, 4.874, 8.054], ["Ru", 3.125, 2.353, 8.06], ["Ru", 1.556, 0.57, 9.185], ["Ru", 0.781, 3.084, 9.204], ["Ru", 3.931, 1.245, 10.359], ["Ru", 3.11, 3.799, 10.362], ["Ru", 1.554, 1.994, 11.441], ["Ru", 0.797, 4.529, 11.454], ["Ru", 3.111, 0.205, 12.731], ["Ta", 3.931, 2.692, 12.731], ["Ru", 0.797, 4.529, 14.008], ["Ru", 1.554, 1.994, 14.02], ["Ru", 3.11, 3.799, 15.099], ["Ru", 3.931, 1.245, 15.103], ["Ru", 0.781, 3.084, 16.257], ["Ru", 1.556, 0.57, 16.276], ["Ru", 3.125, 2.353, 17.401], ["Ru", 3.905, 4.875, 17.408], ["Ru", 0.779, 1.626, 18.548], ["Ru", 1.562, 4.148, 18.549], ["Ru", 3.903, 3.429, 19.685], ["Ru", 3.124, 0.907, 19.692], ["Ru", 1.562, 2.71, 20.826], ["Ru", 0.779, 0.183, 20.825], ["Ru", 3.902, 1.977, 21.974], ["Ru", 3.124, 4.503, 21.972]], "upper_crystal": {"fills_the_heights_above_A": 22.541, "vectors_A": [[-4.6836, 0.0, 0.0], [0.0, -5.0477, 0.0], [2.3418, -0.7243, 1.1417]], "atoms_A": [["Ru", 5.464, 1.624, 18.545], ["Ru", 3.903, 3.424, 19.687]]}}, "run_times": ["r²SCAN relaxation between two leads, in our DFT code (58 atoms): 11 s on one H200.", "r²SCAN relaxation of a bicrystal and its third vector, in our DFT code, 2 runs (176 atoms): 48 to 234 s each on 32 vCPUs (AMD EPYC).", "r²SCAN relaxation between two leads, in our DFT code, 2 runs (58 to 232 atoms): 118 to 389 s each on 32 vCPUs (AMD EPYC, AMD EPYC 9755).", "r²SCAN transmission in our DFT code, 2 runs (86 to 344 atoms): 74 to 692 s each on one H100.", "PBEsol transmission in our DFT code, 3 runs (86 to 344 atoms): 49 to 642 s each on one H100.", "LAK transmission in our DFT code, 2 runs (86 to 344 atoms): 105 to 893 s each on one H100.", "r²SCAN transmission in our DFT code (86 atoms): 382 s on 32 vCPUs (Intel Xeon).", "LAK transmission in our DFT code (86 atoms): 782 s on 32 vCPUs (AMD EPYC 9755).", "r²SCAN relaxation of a bicrystal and its third vector, in our DFT code, 2 runs (44 atoms): 20 to 87 s each on 16 vCPUs (AMD EPYC, Intel Xeon 6975P-C)."]}